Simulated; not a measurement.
{"formula": "Ca12Pd6Sn", "space_group": "Im-3", "property": "Bader charges", "method": {"name": "r²SCAN, with Bader's analysis of an all-electron density by linearised augmented plane waves (LAPW), on the structure that was relaxed by PAW", "program": "The DFT code, after a first analysis in the DFT code", "known_error": "LAPW is used since a first analysis by PAW showed a very flat density between the atoms. There a small change of the density can create, remove or multiply the electrons outside the atoms, and the DFT code warns that even a small error or strain can change an atom's charge by over 1 e. We give no figure for LAPW's own error, and these values are for one functional, one volume and one k-mesh, and for its default basis. A larger basis can still change or remove a faint maximum."}, "notes": ["A Bader charge is not an oxidation state: in a salt it's usually smaller, and in an alloy it also counts how the atoms share the space.", "Our own script averages the atoms' charges, and gives any maximum of the density on a bond between two like atoms of a non-metal or metalloid to those atoms.", "Electrons between the atoms, as in an electride, count as an atom's unless the density has a maximum there.", "The values leave out spin–orbit coupling."], "caution": "The crystal's structure or ground state is in some doubt; see the notes after the results.", "structure": {"cell": {"a": 10.241}, "sites": [["Ca", "24g", 0, 0.1804, 0.3037], ["Pd", "12e", 0.1295, 0, 0.5], ["Sn", "2a", 0, 0, 0]], "relaxed_in": "r²SCAN", "starting_structure": "a calculated one from the Alexandria database"}, "values": {"mean_charges_e": {"Ca": 1.23, "Pd": -1.95, "Sn": -2.8}, "mean_basin_volumes_Å3": {"Ca": 18.0, "Pd": 41.0, "Sn": 69.4}, "electrons_outside_the_atoms_per_formula_unit": 0.26}, "ground_state": {"method": "r²SCAN", "program": "dft", "energy_above_hull_meV_per_atom": 82, "magnetic_order": "ferromagnetic"}, "notes_on_the_results": {"notes": ["The density has maxima away from the nuclei, whose 0.26 electrons per formula unit belong to no atom.", "Those maxima are faint: on the way to a nearby nucleus the density falls by at most 0.59%. The charges of a formula unit's atoms add up to the electrons outside the atoms, and so depend on them too.", "No other run in this record confirms LAPW's figures.", "The LAPW run was spin-polarised, and its cell of 19 atoms ended with an absolute magnetisation of 2.55 μB, for the first analysis's 2.53. Its warning lost_moment compares with the moments that it began with.", "The remaining notes are on the crystal's structure and ground state.", "DFT often gives a metal weak moments that the real one lacks, so this one's may not be real."]}, "run_times": {"this_property": ["r²SCAN single point with Bader charges, 2 runs (19 atoms, 6×6×6 k-mesh, spin-polarised): 61 to 82 s each on 16 vCPUs (Intel Xeon).", "r²SCAN all-electron LAPW single point with Bader charges (19 atoms, 6×6×6 k-mesh, spin-polarised): 18 min on 4 vCPUs (Intel Xeon).", "Together these used 1.8 vCPU-hours."]}}